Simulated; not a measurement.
{"formula": "RbCdNpTe3", "space_group": "P2_1/m", "property": "electric field gradients and quadrupole couplings", "method": {"name": "r²SCAN+rVV10", "program": "dft", "known_error": "In our tests on 74 crystals, none a known magnet or with a U, 83 quadrupole couplings lay typically 10% from the measured ones, but small ones can be far off, and in four salts with nearly degenerate d orbitals Fe's Mössbauer splittings were mostly 1.6 to 3 times too large."}, "notes": ["The gradients are for atoms at rest. Vzz is the tensor's principal value of largest size. A coupling is the size of eQVzz/h, for the isotope's tabulated quadrupole moment Q (Stone, IAEA, INDC(NDS)-0833, 2021). A site's number counts its element's sites in the structure's order.", "Spin–orbit coupling is left out, which can move the gradients at and beside Np and Te. In our tests it moved some heavy elements' by next to nothing, and Bi's in Bi₂Se₃ by over half.", "The gradients are those of the magnetic state, whose order, uneven filling of the orbitals or slight distortion can give a site a gradient or an asymmetry that the structure's symmetry forbids. Where it makes a site's atoms differ, the largest is given. An NQR line leaves out the hyperfine field of that order, which would split it.", "The remaining notes are on the crystal's structure and ground state.", "A partly filled 5f shell has several states in r²SCAN, and a calculation can end in one that is up to 0.1 eV per atom above the lowest, with another gap and another ranking of the magnetic orders.", "The ground state's moments on neptunium are the spins alone, without the orbital moments that spin–orbit coupling brings. The real moments on neptunium, and their order, may be quite different, or they may vanish.", "The ground state's two gaps alone don't show whether spin–orbit coupling has inverted the bands.", "With moments on an open 5f shell, the gap in r²SCAN+rVV10 was typically one to two thirds of HSE06's in our tests, both without spin–orbit coupling, which may narrow them.", "With spin–orbit coupling a gap in r²SCAN+rVV10 is usually too narrow, unless the bands are inverted, so it needn't be nearer the real one than the gap without.", "r²SCAN+rVV10 can choose the wrong magnetic order, or give one to a crystal that really has none."], "caution": "The crystal's structure or ground state is in some doubt; see the notes after the results.", "structure": {"cell": {"a": 9.668, "b": 4.588, "c": 10.7, "beta": 106.95}, "sites": [["Rb", "2e", 0.2142, 0.25, 0.2476], ["Cd", "2e", 0.0843, 0.25, 0.6109], ["Np", "2e", 0.6763, 0.25, 0.1375], ["Te", "2e", 0.0996, 0.25, 0.8744], ["Te", "2e", 0.5363, 0.25, 0.8356], ["Te", "2e", 0.7763, 0.25, 0.4616]], "relaxed_in": "r²SCAN+rVV10", "starting_structure": "a calculated one from the Alexandria database"}, "values": {"sites": {"Rb": {"Vzz_1e21_V_per_m2": 1.58, "asymmetry": 0.36, "Vzz_axis": "towards a neighbouring Te", "isotope": "87Rb", "quadrupole_coupling_size_MHz": 5.11, "highest_NQR_line_MHz": 2.61}, "Cd": {"Vzz_1e21_V_per_m2": -3.74, "asymmetry": 0.34}, "Np": {"Vzz_1e21_V_per_m2": null}, "Te1": {"Vzz_1e21_V_per_m2": 27.6, "asymmetry": 0.06}, "Te2": {"Vzz_1e21_V_per_m2": -1.38, "asymmetry": 0.48}, "Te3": {"Vzz_1e21_V_per_m2": -17.6, "asymmetry": 0.01}}}, "ground_state": {"method": "r²SCAN+rVV10", "program": "dft", "energy_above_hull_meV_per_atom": 22, "magnetic_order": "ferromagnetic", "kind_of_order_is_decided_in_this_method": false}, "notes_on_the_results": {"notes": ["In 10²¹ V/m², Vzz comes out as +8.85 (asymmetry 0.72) at Np. That isn't given as a value, since the f shell may be partly filled, and this calculation can't be relied on for which of its orbitals are filled.", "The remaining notes are on the crystal's structure and ground state.", "The magnetic order is undecided, since the lowest states are too close to rank with confidence.", "The gap depends on the order: in r²SCAN+rVV10 and on the same k-points, another state, with opposed spins and no net moment, has a gap that is 0.11 eV wider."]}, "run_times": {"this_property": ["r²SCAN+rVV10 single point with electric field gradients (12 atoms, 84 k-points, spin-polarised): 2.6 min on 16 vCPUs (Intel Xeon)."]}}